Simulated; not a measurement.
{"formula": "RaYF5", "space_group": "C2/c", "property": "refractive index and optical absorption", "method": {"name": "r²SCAN by independent particles, moved to HSE06's gap, without excitons, local fields, phonons or spin–orbit coupling", "program": "dft", "known_error": "In our tests on 54 crystals with direct gaps over 1.2 eV, it missed the refractive index measured below the gap by 3% on average, while Abbe numbers were about a quarter too high, and absorption near the edge was often only half the measured."}, "notes": ["The onsets rest on HSE06's gap, which is too narrow in such halides, and leave out excitons, which lower a real edge and so take back part of that error. In our tests on five, that gap lay from 1.5 eV under the measured edge of absorption to 0.3 above it.", "The remaining notes are on the crystal's structure and ground state.", "Nearly all the compounds of Ra from which the hull is built are copies of like elements' compounds, so a missing competing phase is likelier than usual.", "The gap of a halide in r²SCAN is typically 25 to 35% too narrow, by our tests."], "caution": "Some of these results are doubtful; see the notes after them.", "values": {"refractive_index_at_long_wavelengths": 1.55, "electronic_permittivity": 2.41, "refractive_index_at_589_nm": 1.56, "refractive_index_at_589_nm_by_polarisation": {"at 31° from a": 1.55, "at 33° from c": 1.56, "along b": 1.57}, "birefringence_at_long_wavelengths": 0.014, "birefringence_at_589_nm": 0.015, "abbe_number": 98, "onset_of_direct_absorption_at_1_per_μm_eV": 9.26, "onset_above_band_gap_eV": 0.11, "onset_of_direct_absorption_at_10_per_μm_eV": 10.04, "direct_absorption_at_589_nm_per_μm": 0, "efficiency_of_an_ideal_solar_cell_0.5_μm_thick_by_direct_absorption_percent": 0.0}, "structure": {"cell": {"a": 4.498, "b": 16.413, "c": 5.966, "beta": 92.36}, "sites": [["Ra", "4e", 0, 0.1709, 0.25], ["Y", "4e", 0, 0.4275, 0.25], ["F", "4e", 0, 0.885, 0.25], ["F", "8f", 0.0123, 0.3192, 0.0167], ["F", "8f", 0.2232, 0.4672, 0.5888]], "relaxed_in": "r²SCAN", "starting_structure": "a guess, made by putting other elements into another crystal's structure, with its cell estimated from like compounds, by learned potentials and a fit to DFT's volumes"}, "ground_state": {"method": "r²SCAN", "program": "dft", "energy_above_hull_meV_per_atom": 7, "magnetic_order": "none"}, "notes_on_the_results": {"notes": ["Every transition is moved up by 1.32 eV, which makes the least direct gap 9.14 eV, as in HSE06. That is also its band gap.", "The transition across r²SCAN's least direct gap, at Γ, is allowed: its Kane energy 2|p|²/m is 1.70 eV, as a mean over polarisations.", "Some polarisation reaches 1 per μm at 9.16 eV, and at 9.34 eV all of them do, a spread of 0.18 eV. The first polarisation lies at 24° from a and the last at 34° from c, 77° apart.", "Up to 16 eV, the mean ε₂, smoothed by 0.1 eV, has a peak of 4.1 at 12.5 eV.", "Spin–orbit coupling, which is left out, narrows the least direct gap by 0.08 eV, and may move the onsets by as much."]}, "run_times": {"this_property": ["HSE06 single point with band energies (14 atoms, 36 k-points, bands at 4 k-points): 14 s on 16 vCPUs (AMD EPYC).", "r²SCAN single point with independent-particle optics, 2 runs (14 atoms, 80 k-points): 59 s (1 k-point for the optics, 57 empty bands) and 19 min (76 empty bands, k·p interpolation between the k-points) on 4 vCPUs (Intel Xeon).", "Together these used 85 vCPU-minutes."]}}